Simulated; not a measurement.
{"formula": "GeSi64", "space_group": "P-43m", "property": "surface energy and work function", "of": {"face": "(1 1 0)", "terminations": ["half a plane of Si, with GeSi16 at 1.94 Å beneath it as cut", "half a plane of Si, with 16 Si at 1.91 Å and 16 Si at 3.83 Å beneath it as cut"]}, "method": {"name": "r²SCAN on a slab", "program": "dft", "known_error": "In our r²SCAN tests, work functions were 0.2 eV too low on average and up to 0.7 (37 faces of 16 crystals), and five elements' mean surface energies within 21% of measurement; compounds' are untested."}, "notes": ["The surface stress is rough: in our test on one face of a metal, it went from 0.8 to 1.9 N/m with the mesh and the thickness.", "The cut leaves half of one plane on each side, and a face that ends in a whole plane can have very different values.", "The cut breaks 9.5 Si–Si (2.35 to 2.44 Å) and 1.8 Ge–Si (2.50 to 2.78 Å) bonds per nm², for the two new faces together.", "The slab's two sides differ, so its energy and stress are their means, and any pair of numbers is in the order of the terminations.", "The slab is bare and stoichiometric. A learned potential (PET-OMat) chose its cut and starting positions, from which r²SCAN relaxed it, with its middle held. A reconstruction may have been missed, and no other thickness was tried."], "caution": "Some of these results are doubtful; see the notes after them.", "values": {"mean_surface_energy_J_per_m2": 1.49, "work_function_eV": [5.09, 5.14], "mean_tensile_surface_stress_averaged_over_directions_N_per_m": 0.7, "outer_atoms_move_out_from_slab_middle_A": [{"Si": {"least": -0.75, "greatest": -0.08}}, {"Si": {"least": -0.77, "greatest": 0.06}}]}, "structure": {"cell": {"a": 10.92}, "sites": [["Ge", "1a", 0, 0, 0], ["Si", "4e", 0.1324, 0.1324, 0.1324], ["Si", "4e", 0.2563, 0.2563, 0.2563], ["Si", "4e", 0.6249, 0.6249, 0.6249], ["Si", "4e", 0.7496, 0.7496, 0.7496], ["Si", "6f", 0.2546, 0, 0], ["Si", "6g", 0.2504, 0.5, 0.5], ["Si", "12h", 0.2504, 0.5, 0], ["Si", "12i", 0.1264, 0.1264, 0.6239], ["Si", "12i", 0.3765, 0.3765, 0.1245]], "relaxed_in": "r²SCAN", "starting_structure": "a calculated one from the Open Quantum Materials Database", "slab": {"atoms": 130, "thickness_A": 15.4, "surface_cell": {"a": 10.92, "b": 15.44, "gamma": 90.0}}}, "ground_state": {"method": "r²SCAN", "program": "dft", "energy_above_hull_meV_per_atom": 70, "magnetic_order": "none"}, "notes_on_the_results": {"notes": ["Relaxing moves Ge atoms by up to 1.4 Å, so the values are of a face that has rearranged, and may no longer end as it was cut.", "Another cut of this face gives 1.44 J/m², as the mean of its two sides.", "The remaining notes are on the crystal's structure and ground state.", "The ground state's Fermi level lies about 0.3 eV above a gap of about 0.8 eV, with 2 electrons between them for every 65 atoms."]}, "run_times": {"this_property": ["The learned potential PET-OMat, first guess at the structure, which DFT may not use (65 atoms): 10 s on 4 vCPUs (AMD EPYC).", "The learned potential PET-OMat, screening and relaxations of candidate slabs, 6 runs: from 8 s (at most 112 atoms) to 9.2 min (at most 200 atoms, 6 faces) on 16 vCPUs, summing to 16 min.", "r²SCAN relaxation in a fixed cell, 6 runs (cell with vacuum): from 73 s (65 atoms, 16 k-points, 7 steps) to 5.5 min (130 atoms, 12 k-points, 11 steps) on 16 vCPUs, summing to 18 min.", "r²SCAN single point, 9 runs: from 44 s (65 atoms, 150 k-points) to 2.0 min (130 atoms, 20 k-points, cell with vacuum) on 16 vCPUs (AMD EPYC), summing to 13 min.", "r²SCAN single point with band energies (65 atoms, 25 k-points, bands at 14 k-points, cell with vacuum): 92 s on 16 vCPUs (AMD EPYC).", "Together these used 13 vCPU-hours.", "These runs were for 6 cuts of its faces together."]}}